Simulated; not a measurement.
{"material": "amorphous SiO₂/largely crystalline HfO₂ with an oxide layer of Ti, at 3.6×10¹⁴ cations/cm²", "family": "thinner and thicker dipole layers between amorphous silica and largely crystalline hafnia", "design": {"dopant": "Ti", "codopant": null, "share": 50, "cations": 4}, "added_cations_1e14_per_cm2": {"Ti": 3.63}, "method": "Learned potentials made this structure. NEP89 quenched the two films, and PET-MAD relaxed them, and then, with every mass set to 25 u, melted the middle of the stack at 5000 K, held it at 3200 K for 4.5 ps, cooled it to 1400 K in 9 ps and then to 100 K, and relaxed it. r²SCAN at 500 eV (PAW, Γ point, dipole correction) then relaxed it for up to 12 steps, towards 0.12 eV/Å. Atoms tagged 0 stayed where the potentials put them, and those tagged 2 moved as one body. The undoped stacks' and crystalline oxides' values were calculated beforehand in the DFT code, with the same PAW files. A threshold shift is the vacuum step of a blank, which is the same stack with a layer of HfO₂, less this stack's. The blank's layer has as many cations as this one. What HSE06 adds to the blank is taken from a blank with eight. No cell was tested for whether bonds still join the silica to the hafnia.", "check_against_measurements": "At this dose the method failed its check. With La, Al and Y, mean shifts from the blank were 0.165 V off, where predicting no shift gives 0.166, though the three came out in the measured order. From the stack with no layer, which wasn't the check's zero, they were 0.05 V off. The measured values were interpolated or scaled from other doses, and the other elements and quantities are unchecked at this one. Measured with Ti alone, in other stacks: about +0.25 V for 1 nm of its oxide (Maeng et al., Applied Physics Letters 96, 082905, 2010).", "limits": "There is no silicon channel, gate metal or fixed charge, and the layer was put at the interface by hand. The potentials have no explicit long-range electrostatics. PET-MAD's energies favour large dipoles more than r²SCAN's do, so it probably exaggerates differences between layers. The slab's free faces can set its gap. The melt's height is fixed by an assumed volume for each oxide, which the added thickness mostly repeats.", "note": "This is one small glass. Its step scatters from glass to glass by 0.6 to 1.2 V, depending on the layer, so only the mean of many is a prediction. A state's shares are as the DFT code divides it among the atoms, and another division would give other shares.", "zero_of_the_shifts": "The blank only adds HfO₂ to HfO₂, which should shift nothing, yet its vacuum step lies 0.21 ± 0.05 V from that of the stack with no layer, for an unknown cause. So the zero of these shifts is unsure by about that much, and those from the blank were mostly more negative than the measured ones. This layer's mean shift is negative from the blank and positive from the stack with no layer, so the calculation doesn't show which way it moves a threshold.", "threshold_shift_of_all_cells_V": {"mean": -0.083, "standard_error": 0.065, "cells": 126, "mean_from_the_stack_with_no_layer": 0.122}, "r2SCAN": {"vacuum_step_hafnia_less_silica_eV": -1.954, "slab_gap_eV": 3.409, "highest_filled_state_shares": {"Si": 0.0, "O": 0.95, "Hf": 0.05, "Ti": 0.0}, "lowest_empty_state_shares": {"Si": 0.01, "O": 0.2, "Hf": 0.02, "Ti": 0.77}, "threshold_shift_V": 0.395, "largest_force_left_eV_per_angstrom": 0.066, "dopants": {"Ti": {"effective_coordination_number": 4.23, "oxygen_bond_angstrom": 1.86, "share_of_its_oxygens_on_Si": 0.65, "share_of_its_oxygens_on_Hf": 0.47}}, "Si_O_Si_bridges": 40, "oxygens_on_one_Si": 16, "O_O_bonds": 0}, "structure_from_the_learned_potentials": {"cell_angstrom": [10.5, 10.5, 28.0], "elements": "Si O Si O Si O Si Si O O O Si O Si O O O Si O O O O Si O Si O O O O Si O O O O O O Si Si Si Si Si O O O O O Si O O O O O O O O O Si O O O Si Si O O O Si O Si O O Si Si O O Hf Hf O O Hf O Hf O O O O Hf Hf O Hf O Hf O O Hf O O O O O Hf O Hf O O O O Hf O O O O Hf O O Hf O O Hf Hf O O Hf O Hf Hf O Hf O O O Hf O O O Hf O O O O O O Hf Hf O O O O Ti O O O Ti Ti O Ti O", "tags": "010100001111110111111101100110010010111010000111100000100001010011010010121221122121122112221112211121211111221211112211122212121221221222121222111111111111", "positions_angstrom": [[3.743, 9.258, 7.379], [4.232, 0.405, 14.806], [0.996, 9.025, 6.537], [3.946, 2.27, 11.334], [5.669, 6.847, 7.545], [3.729, 0.395, 7.592], [1.188, 6.043, 6.218], [9.689, 3.949, 5.986], [1.383, 8.97, 12.735], [3.551, 5.12, 15.28], [0.564, 3.99, 15.01], [8.682, 1.573, 9.419], [1.476, 7.635, 10.556], [1.689, 4.424, 10.783], [6.398, 7.084, 8.97], [9.21, 9.556, 13.016], [9.674, 1.433, 14.986], [9.742, 3.006, 15.273], [0.316, 4.582, 9.974], [9.049, 0.495, 10.553], [9.693, 6.577, 17.19], [1.468, 3.11, 11.687], [3.985, 4.706, 6.339], [6.744, 9.642, 14.302], [3.716, 9.627, 15.592], [5.349, 4.508, 5.414], [6.988, 3.467, 7.247], [8.305, 3.024, 10.155], [4.022, 9.724, 12.423], [10.188, 5.199, 8.652], [9.614, 4.097, 7.614], [2.03, 0.896, 12.739], [8.946, 6.193, 8.937], [3.477, 3.138, 6.578], [1.95, 5.587, 11.831], [4.702, 2.614, 8.659], [7.048, 3.277, 14.046], [10.39, 8.561, 13.496], [4.332, 3.266, 10.071], [4.295, 1.884, 7.275], [7.208, 3.984, 10.949], [2.595, 9.152, 6.23], [4.532, 5.652, 7.59], [8.241, 4.316, 5.281], [0.747, 9.041, 8.148], [3.02, 4.212, 9.869], [1.49, 7.102, 12.18], [8.079, 8.147, 10.615], [10.434, 7.112, 12.734], [8.18, 1.117, 6.243], [0.695, 7.567, 5.871], [9.844, 1.242, 8.252], [0.072, 10.287, 6.049], [0.232, 5.026, 5.4], [2.036, 10.101, 10.475], [2.716, 5.594, 5.814], [6.854, 4.629, 6.096], [5.634, 1.477, 6.463], [7.288, 1.22, 8.654], [5.704, 4.026, 10.367], [9.772, 1.103, 6.601], [2.674, 2.307, 12.375], [5.046, 8.304, 7.042], [3.22, 8.6, 8.772], [6.991, 3.533, 12.469], [7.74, 6.758, 9.859], [6.85, 6.189, 6.606], [1.775, 8.826, 9.476], [0.929, 5.877, 7.829], [10.278, 2.436, 5.803], [2.484, 10.025, 12.053], [7.044, 1.832, 7.158], [6.713, 1.656, 14.174], [3.059, 3.029, 20.706], [5.592, 8.192, 17.405], [1.81, 6.52, 22.292], [5.913, 4.775, 22.716], [10.39, 8.457, 15.066], [2.708, 9.886, 18.676], [0.663, 4.771, 22.719], [1.81, 3.023, 22.292], [3.895, 1.298, 18.983], [8.308, 3.022, 20.707], [7.413, 1.886, 16.728], [9.363, 1.226, 19.068], [9.722, 8.271, 21.188], [7.06, 3.023, 22.293], [4.597, 8.255, 15.355], [3.176, 3.24, 18.587], [0.666, 8.271, 22.713], [4.472, 8.275, 21.188], [5.587, 10.024, 20.903], [1.719, 4.83, 18.833], [5.549, 1.212, 17.507], [6.149, 4.207, 15.017], [0.665, 1.273, 22.715], [8.307, 6.526, 20.706], [6.626, 9.988, 16.983], [9.12, 9.84, 16.837], [5.625, 4.913, 16.766], [3.106, 4.776, 22.664], [8.176, 6.499, 18.494], [0.336, 6.519, 20.903], [2.292, 8.879, 15.801], [4.291, 4.835, 19.044], [4.291, 6.543, 17.122], [8.162, 10.0, 18.627], [6.817, 6.668, 16.881], [0.338, 3.023, 20.902], [3.056, 10.022, 20.705], [6.987, 8.234, 18.858], [9.723, 4.771, 21.189], [4.242, 8.252, 19.035], [7.058, 4.542, 18.175], [0.297, 8.632, 17.041], [4.134, 10.046, 17.173], [8.357, 1.276, 22.664], [1.809, 10.021, 22.29], [8.005, 0.358, 15.419], [1.163, 10.389, 17.698], [1.709, 6.412, 16.672], [9.723, 1.274, 21.189], [5.914, 1.273, 22.718], [7.058, 6.524, 22.291], [8.258, 2.842, 18.496], [3.107, 8.273, 22.663], [2.891, 6.515, 18.599], [3.107, 1.275, 22.658], [9.497, 8.393, 18.989], [8.354, 4.774, 22.661], [4.472, 4.774, 21.189], [9.484, 4.73, 19.023], [8.358, 8.274, 22.664], [8.307, 10.025, 20.707], [0.334, 4.923, 17.373], [5.586, 3.024, 20.904], [3.057, 6.524, 20.706], [5.915, 8.276, 22.715], [1.69, 8.116, 18.647], [0.334, 10.022, 20.903], [2.469, 7.045, 13.633], [4.475, 1.273, 21.187], [7.061, 10.024, 22.294], [5.586, 6.525, 20.901], [2.066, 3.2, 16.908], [6.734, 1.285, 19.046], [9.607, 3.32, 16.904], [5.597, 0.064, 13.354], [3.149, 2.906, 13.795], [6.591, 0.011, 11.787], [4.739, 3.049, 17.191], [3.013, 6.978, 15.308], [8.168, 9.737, 11.488], [8.562, 3.697, 14.454], [2.419, 3.758, 15.179], [7.606, 5.552, 10.935]]}, "structure_after_r2SCAN": {"cell_angstrom": [10.5, 10.5, 28.0], "elements": "Si O Si O Si O Si Si O O O Si O Si O O O Si O O O O Si O Si O O O O Si O O O O O O Si Si Si Si Si O O O O O Si O O O O O O O O O Si O O O Si Si O O O Si O Si O O Si Si O O Hf Hf O O Hf O Hf O O O O Hf Hf O Hf O Hf O O Hf O O O O O Hf O Hf O O O O Hf O O O O Hf O O Hf O O Hf Hf O O Hf O Hf Hf O Hf O O O Hf O O O Hf O O O O O O Hf Hf O O O O Ti O O O Ti Ti O Ti O", "tags": "010100001111110111111101100110010010111010000111100000100001010011010010121221122121122112221112211121211111221211112211122212121221221222121222111111111111", "positions_angstrom": [[3.743, 9.258, 7.379], [4.253, 0.382, 14.702], [0.996, 9.025, 6.537], [3.99, 2.259, 11.288], [5.669, 6.847, 7.545], [3.729, 0.395, 7.592], [1.188, 6.043, 6.218], [9.689, 3.949, 5.986], [1.335, 8.963, 12.708], [3.657, 5.116, 15.099], [0.55, 3.982, 14.835], [8.68, 1.596, 9.408], [1.508, 7.576, 10.523], [1.65, 4.339, 10.758], [6.398, 7.084, 8.97], [9.169, 9.574, 13.029], [9.694, 1.397, 14.813], [9.754, 2.97, 15.101], [0.288, 4.512, 9.947], [9.046, 0.543, 10.574], [9.721, 6.532, 17.055], [1.466, 2.98, 11.602], [3.985, 4.706, 6.339], [6.732, 9.558, 14.119], [3.72, 9.586, 15.454], [5.349, 4.508, 5.414], [6.988, 3.467, 7.247], [8.294, 3.063, 10.098], [4.001, 9.598, 12.358], [10.188, 5.199, 8.652], [9.614, 4.097, 7.614], [2.117, 0.839, 12.734], [8.946, 6.193, 8.937], [3.477, 3.138, 6.578], [1.821, 5.477, 11.849], [4.702, 2.614, 8.659], [7.039, 3.203, 13.924], [10.359, 8.541, 13.424], [4.337, 3.297, 10.047], [4.295, 1.884, 7.275], [7.186, 4.016, 10.881], [2.595, 9.152, 6.23], [4.532, 5.652, 7.59], [8.241, 4.316, 5.281], [0.747, 9.041, 8.148], [3.001, 4.209, 9.865], [1.44, 7.027, 12.118], [8.114, 8.169, 10.584], [10.378, 7.105, 12.643], [8.18, 1.117, 6.243], [0.695, 7.567, 5.871], [9.844, 1.242, 8.252], [0.072, 10.287, 6.049], [0.232, 5.026, 5.4], [1.985, 10.071, 10.461], [2.716, 5.594, 5.814], [6.854, 4.629, 6.096], [5.634, 1.477, 6.463], [7.288, 1.22, 8.654], [5.684, 4.116, 10.294], [9.772, 1.103, 6.601], [2.706, 2.249, 12.306], [5.046, 8.304, 7.042], [3.22, 8.6, 8.772], [6.921, 3.469, 12.358], [7.742, 6.77, 9.853], [6.85, 6.189, 6.606], [1.771, 8.796, 9.459], [0.929, 5.877, 7.829], [10.278, 2.436, 5.803], [2.468, 9.957, 12.02], [7.044, 1.832, 7.158], [6.725, 1.58, 14.052], [3.027, 2.984, 20.531], [5.61, 8.15, 17.252], [1.778, 6.476, 22.117], [5.882, 4.73, 22.541], [10.387, 8.377, 14.988], [2.72, 9.831, 18.503], [0.632, 4.727, 22.544], [1.779, 2.978, 22.117], [3.886, 1.246, 18.802], [8.277, 2.978, 20.532], [7.446, 1.813, 16.564], [9.34, 1.188, 18.902], [9.69, 8.226, 21.013], [7.029, 2.979, 22.118], [4.598, 8.221, 15.171], [3.167, 3.185, 18.407], [0.634, 8.227, 22.538], [4.441, 8.23, 21.013], [5.556, 9.98, 20.728], [1.705, 4.771, 18.696], [5.548, 1.165, 17.303], [6.153, 4.124, 14.901], [0.634, 1.229, 22.54], [8.276, 6.481, 20.531], [6.637, 9.931, 16.794], [9.126, 9.843, 16.696], [5.604, 4.876, 16.612], [3.075, 4.732, 22.49], [8.174, 6.441, 18.314], [0.304, 6.475, 20.728], [2.311, 8.825, 15.719], [4.279, 4.786, 18.853], [4.296, 6.528, 16.962], [8.131, 9.982, 18.455], [6.821, 6.618, 16.72], [0.307, 2.979, 20.727], [3.025, 9.978, 20.53], [6.981, 8.189, 18.698], [9.691, 4.726, 21.014], [4.227, 8.198, 18.872], [7.047, 4.494, 18.008], [0.267, 8.631, 16.942], [4.166, 9.983, 17.025], [8.326, 1.232, 22.489], [1.778, 9.977, 22.115], [8.042, 0.29, 15.218], [1.162, 10.376, 17.582], [1.764, 6.266, 16.494], [9.692, 1.229, 21.014], [5.883, 1.228, 22.543], [7.027, 6.479, 22.116], [8.252, 2.797, 18.308], [3.076, 8.229, 22.488], [2.881, 6.457, 18.425], [3.075, 1.23, 22.483], [9.485, 8.368, 18.818], [8.323, 4.73, 22.486], [4.441, 4.73, 21.014], [9.466, 4.674, 18.851], [8.326, 8.229, 22.49], [8.275, 9.98, 20.532], [0.344, 4.867, 17.218], [5.555, 2.979, 20.729], [3.026, 6.479, 20.531], [5.884, 8.231, 22.54], [1.681, 8.055, 18.46], [0.302, 9.978, 20.728], [2.46, 7.023, 13.512], [4.443, 1.229, 21.012], [7.029, 9.979, 22.118], [5.555, 6.481, 20.726], [2.07, 3.21, 16.724], [6.703, 1.232, 18.859], [9.616, 3.275, 16.731], [5.57, -0.016, 13.216], [3.165, 2.896, 13.712], [6.541, 0.006, 11.636], [4.736, 3.003, 17.032], [3.055, 6.942, 15.172], [8.146, 9.76, 11.457], [8.556, 3.644, 14.293], [2.415, 3.827, 15.018], [7.603, 5.579, 10.946]]}, "run_times": ["melt and quench of 2 cells with the learned potential PET-MAD, 64 runs (156 atoms): 2,020 to 5,730 s each on 4 vCPUs (AMD EPYC, Intel Xeon).", "r²SCAN relaxation, 128 runs (156 atoms): 102 to 724 s each on 16 vCPUs (AMD EPYC, Intel Xeon).", "HSE06 single point, 4 runs (156 atoms): 364 to 575 s each on 16 vCPUs (AMD EPYC)."]}